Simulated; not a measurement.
{"formula": "Na3Ce2NpN6", "space_group": "C2/m", "property": "spin–orbit splittings at the band edges", "method": {"name": "r²SCAN with spin–orbit coupling", "program": "dft", "known_error": "In our tests on 11 semiconductors with no atom heavier than tellurium, r²SCAN's split-off energies were typically 5% under the measured ones (in Carrier and Wei, arXiv:cond-mat/0403409), while its gaps are usually too narrow, and its spin splittings have had only one test against measurement (Sakano et al., arXiv:1205.3005)."}, "notes": ["The bands, and so the gap, were made self-consistent with spin–orbit coupling, with no atom moved.", "The crystal has an inversion, which with time reversal keeps every level twofold, so no band's spins are split.", "Coordinates of k are in the reciprocal axes of the conventional cell.", "The remaining notes are on the crystal's structure and ground state.", "With spin–orbit coupling a gap in r²SCAN is usually too narrow, so it needn't be nearer the real one than the gap without."], "values": {"r²SCAN_gap_without_the_coupling_eV": 1.04, "r²SCAN_gap_with_the_coupling_eV": 0.81, "valence_top_at": "zone-boundary point k = (0, 1, 0.5)", "conduction_bottom_at": "zone-boundary point k = (0.5, 0.5, −0.5)", "valence_spin_splitting_meV": 0, "valence_spin_splitting_coefficient_α_eV_Å": 0, "conduction_spin_splitting_meV": 0, "conduction_spin_splitting_coefficient_α_eV_Å": 0}, "structure": {"cell": {"a": 6.109, "b": 10.603, "c": 5.95, "beta": 109.89}, "sites": [["Na", "2a", 0, 0, 0], ["Na", "4g", 0, 0.3422, 0], ["Ce", "4h", 0, 0.167, 0.5], ["Np", "2d", 0, 0.5, 0.5], ["N", "4i", 0.2569, 0, 0.6842], ["N", "8j", 0.2133, 0.3483, 0.6877]], "relaxed_in": "r²SCAN", "starting_structure": "a calculated one from the Alexandria database"}, "ground_state": {"method": "r²SCAN", "program": "dft", "energy_above_hull_meV_per_atom": 17, "magnetic_order": "none"}, "notes_on_the_results": {"notes": ["Without the coupling, neither edge is a threefold level that lies clear of the other bands, so no split-off energy is given.", "The remaining notes are on the crystal's structure and ground state.", "At its size, the gap in r²SCAN is typically 20 to 40% too narrow, by our tests, and can be under half the real one."]}, "run_times": {"this_property": ["r²SCAN+SOC single point with band energies (12 atoms, 60 k-points, with a search for the band edges over many further k-points): 2.7 min on 16 vCPUs (Intel Xeon)."]}}